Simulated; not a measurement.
{"material": "Sr(111) on Sc-ended ScB₂(11−21) (aluminium diboride structure)", "family": "metal films on borides", "design": {"metal": "Sr(111)", "substrate": "ScB2(11-21):Sc"}, "interface": "Sr(111) on Sc-ended ScB₂(11−21) (aluminium diboride structure)", "metal_structure": "fcc", "model": "A clean film on a clean face, at 0 K. It is strained to a common cell with at least six of its atoms to a layer, and never to a smaller one or a multiple of that, even where the two lattices match, so it usually meets the face at many different sites. The work of adhesion is the work to part them, or twice the metal's surface energy if that is less. The contact angle follows from it by the Young–Dupré equation.", "method": "r²SCAN+rVV10 with PAW at 450 eV, in the DFT code. The learned potential PET-MAD searched for the face's reconstruction and the film's placing, and DFT relaxed the lowest that it found, with the ceramic's lower half held and the film's outer layers rigid. There is no dipole correction. Each material's crystal and surface energy, and an insulator's band edges, were calculated once beforehand, and aren't among this design's timed runs.", "check_against_measurements": {"summary": "The work of adhesion was compared with published wetting, mostly read at second hand (Samsonov 1973, Passerone 2006 and 2007, and others). Nearly all is of liquid drops, whose works were divided by 0.78, the median ratio of the liquids' measured tensions to the calculated surface energies. On 18 pairs, changes were 1.21 J/m² off, against 1.36 for predicting none. All 18 were calculated to wet fully, though 13 were measured at over 90°, perhaps on oxidised faces. Each value is then twice the metal's surface energy, whatever the substrate. With one disputed pair, Cu on TiB₂, the method is no better than predicting no change. The height is unchecked. Those pairs are all on TiB₂, ZrB₂ and HfB₂, so the other borides are unchecked, as are films of Sb, Bi and compounds.", "properties": {"work of adhesion": {"bar": "missed, with an error in a change of 1.21 J/m² where at most 0.45 was allowed, and 55% of signs right where 80% were needed", "least_change_taken_as_resolved": "1.3 J/m²"}}}, "warnings": ["This face's ending names its highest atoms, or an ionic crystal's highest cation, which needn't make up its whole outer plane."], "caution": "Some of these results are doubtful; see the notes after them.", "work_of_adhesion_J_per_m2": 0.86, "work_to_part_J_per_m2": 1.41, "work_to_part_before_sides_relax_J_per_m2": 1.55, "work_to_part_by_PET_MAD_J_per_m2": 1.02, "given_back_as_sides_relax_J_per_m2": {"film": 0.11, "ceramic": 0.04}, "contact_angle_degrees": 0, "metal_surface_energy_J_per_m2": 0.43, "ceramic_surface_energy_mean_of_both_faces_J_per_m2": 3.21, "first_layer_above_highest_ceramic_atom_angstrom": 2.28, "first_layer_to_nearest_ceramic_atom": {"Sr–B": {"least_angstrom": 2.98, "mean_angstrom": 3.16, "film_atoms": 8, "film_atoms_near_the_least": 6, "near_means_within_angstrom": 0.35}, "Sr–Sc": {"least_angstrom": 3.31, "mean_angstrom": 3.37, "film_atoms": 8, "film_atoms_near_the_least": 8, "near_means_within_angstrom": 0.35}}, "in_the_top_angstrom_of_a_cell_of_the_bare_face": "1 Sc and 2 B", "area_angstrom2": 125.7, "film_principal_strains": [0.037, -0.0492], "angle_as_laid_between_film_shortest_in_plane_bond_and_face_shortest_repeat_degrees": 7.3, "k_mesh": [3, 2, 1], "crystals": ["ScB₂ is indexed in P6/mmm, with a = 3.139 Å, c = 3.518 Å, as DFT relaxed it. It started from the Crystallography Open Database's entry 1510831, which PET-MAD relaxed first."], "structure_relaxed_by_PET_MAD": {"cell_angstrom": [[6.294, 4.443, 0.0], [-9.407, 13.328, 0.0], [0.0, 0.0, 31.43]], "elements": ["B", "B", "B", "B", "B", "B", "B", "B", "B", "B", "B", "B", "Sc", "Sc", "Sc", "Sc", "Sc", "Sc", "B", "B", "B", "B", "B", "B", "B", "B", "B", "B", "B", "B", "Sc", "Sc", "Sc", "Sc", "Sc", "Sc", "B", "B", "B", "B", "B", "B", "B", "B", "B", "B", "B", "B", "Sc", "Sc", "Sc", "Sc", "Sc", "Sc", "B", "B", "B", "B", "B", "B", "B", "B", "B", "B", "B", "B", "Sc", "Sc", "Sc", "Sc", "Sc", "Sc", "B", "B", "B", "B", "B", "B", "B", "B", "B", "B", "B", "B", "Sc", "Sc", "Sc", "Sc", "Sc", "Sc", "B", "B", "B", "B", "B", "B", "B", "B", "B", "B", "B", "B", "Sc", "Sc", "Sc", "Sc", "Sc", "Sc", "Sr", "Sr", "Sr", "Sr", "Sr", "Sr", "Sr", "Sr", "Sr", "Sr", "Sr", "Sr", "Sr", "Sr", "Sr", "Sr", "Sr", "Sr", "Sr", "Sr", "Sr", "Sr", "Sr", "Sr", "Sr", "Sr", "Sr", "Sr", "Sr", "Sr", "Sr", "Sr"], "positions_angstrom": [[-2.671, 9.039, 5.5], [-1.091, 13.482, 5.5], [0.465, 4.597, 5.5], [2.044, 9.039, 5.5], [-5.806, 13.482, 5.5], [5.18, 4.597, 5.5], [-4.921, 12.228, 5.5], [-3.342, 16.67, 5.5], [-1.785, 7.785, 5.5], [-0.206, 12.228, 5.5], [1.35, 3.343, 5.5], [2.93, 7.785, 5.5], [-5.137, 9.686, 5.827], [-3.558, 14.129, 5.827], [-2.002, 5.244, 5.827], [-0.422, 9.686, 5.827], [1.134, 0.801, 5.827], [2.713, 5.244, 5.827], [-3.917, 11.642, 6.68], [-2.338, 16.084, 6.68], [-0.781, 7.199, 6.68], [0.798, 11.642, 6.68], [2.354, 2.756, 6.68], [3.934, 7.199, 6.68], [-2.886, 10.182, 6.68], [-1.307, 14.624, 6.68], [0.25, 5.739, 6.68], [1.829, 10.182, 6.68], [-6.022, 14.624, 6.68], [4.964, 5.739, 6.68], [-1.593, 12.187, 7.423], [-6.308, 12.187, 7.423], [1.542, 7.745, 7.423], [-3.173, 7.745, 7.423], [4.678, 3.302, 7.423], [-0.037, 3.302, 7.423], [-1.809, 9.803, 8.109], [-6.524, 9.803, 8.109], [1.327, 5.36, 8.109], [-3.388, 5.36, 8.109], [-4.945, 14.245, 8.109], [-0.253, 0.918, 8.109], [-3.912, 12.783, 8.108], [-8.627, 12.783, 8.108], [-0.777, 8.341, 8.108], [-5.492, 8.341, 8.108], [2.359, 3.898, 8.108], [-2.356, 3.898, 8.108], [-4.181, 10.36, 8.812], [-2.601, 14.803, 8.812], [-1.045, 5.918, 8.812], [0.534, 10.36, 8.812], [2.09, 1.475, 8.812], [3.67, 5.918, 8.812], [-2.874, 12.386, 9.546], [-7.588, 12.386, 9.546], [0.264, 7.945, 9.544], [-4.452, 7.944, 9.545], [3.398, 3.503, 9.547], [-1.318, 3.505, 9.548], [-1.835, 10.915, 9.547], [-6.549, 10.914, 9.548], [1.305, 6.471, 9.549], [-3.412, 6.472, 9.548], [-4.969, 15.358, 9.546], [-0.276, 2.031, 9.546], [-0.512, 12.951, 10.235], [-5.228, 12.952, 10.236], [2.62, 8.507, 10.249], [-2.093, 8.508, 10.235], [5.757, 4.066, 10.236], [1.04, 4.064, 10.249], [-5.513, 10.544, 10.99], [-3.933, 14.988, 10.986], [-2.379, 6.099, 10.998], [-0.801, 10.543, 10.988], [0.759, 1.653, 10.99], [2.34, 6.092, 11.002], [-4.455, 9.047, 10.985], [-2.877, 13.489, 10.989], [-1.33, 4.61, 11.002], [0.254, 9.05, 10.989], [-7.593, 13.487, 10.988], [3.392, 4.604, 10.997], [-3.162, 11.087, 11.755], [-1.579, 15.524, 11.754], [-0.012, 6.646, 11.727], [1.556, 11.084, 11.752], [3.112, 2.201, 11.752], [4.698, 6.652, 11.726], [-1.798, 13.092, 12.356], [-6.516, 13.083, 12.36], [1.342, 8.66, 12.368], [-3.372, 8.659, 12.347], [4.48, 4.202, 12.38], [-0.236, 4.214, 12.39], [-0.818, 11.696, 12.36], [-5.523, 11.695, 12.358], [2.339, 7.257, 12.391], [-2.391, 7.262, 12.38], [-3.934, 16.14, 12.347], [0.759, 2.81, 12.37], [-5.716, 9.252, 13.048], [-4.165, 13.733, 13.046], [-2.622, 4.847, 13.052], [-1.017, 9.262, 13.028], [0.531, 0.387, 13.031], [2.125, 4.8, 13.051], [5.966, 10.401, 15.306], [3.934, 6.593, 15.305], [3.005, 12.808, 15.313], [1.18, 9.558, 15.494], [0.094, 16.444, 15.184], [-1.74, 12.352, 15.189], [-1.57, 20.14, 15.491], [-4.188, 16.313, 15.309], [3.508, 8.792, 18.877], [7.881, 9.28, 18.875], [0.948, 11.98, 18.966], [5.397, 12.578, 18.94], [-1.455, 15.234, 18.908], [2.876, 15.777, 18.91], [-3.623, 18.679, 18.94], [0.62, 19.13, 18.963], [5.304, 9.997, 22.428], [3.333, 6.11, 22.428], [2.952, 13.329, 22.428], [0.981, 9.442, 22.428], [0.601, 16.661, 22.428], [-1.371, 12.774, 22.428], [-1.751, 19.993, 22.428], [-3.722, 16.106, 22.428], [7.402, 11.478, 25.93], [5.431, 7.591, 25.93], [5.05, 14.81, 25.93], [3.079, 10.923, 25.93], [2.699, 18.142, 25.93], [0.727, 14.255, 25.93], [0.347, 21.474, 25.93], [-1.624, 17.586, 25.93]]}, "structure_relaxed_by_DFT": {"cell_angstrom": [[6.294, 4.443, 0.0], [-9.407, 13.328, 0.0], [0.0, 0.0, 31.43]], "elements": ["B", "B", "B", "B", "B", "B", "B", "B", "B", "B", "B", "B", "Sc", "Sc", "Sc", "Sc", "Sc", "Sc", "B", "B", "B", "B", "B", "B", "B", "B", "B", "B", "B", "B", "Sc", "Sc", "Sc", "Sc", "Sc", "Sc", "B", "B", "B", "B", "B", "B", "B", "B", "B", "B", "B", "B", "Sc", "Sc", "Sc", "Sc", "Sc", "Sc", "B", "B", "B", "B", "B", "B", "B", "B", "B", "B", "B", "B", "Sc", "Sc", "Sc", "Sc", "Sc", "Sc", "B", "B", "B", "B", "B", "B", "B", "B", "B", "B", "B", "B", "Sc", "Sc", "Sc", "Sc", "Sc", "Sc", "B", "B", "B", "B", "B", "B", "B", "B", "B", "B", "B", "B", "Sc", "Sc", "Sc", "Sc", "Sc", "Sc", "Sr", "Sr", "Sr", "Sr", "Sr", "Sr", "Sr", "Sr", "Sr", "Sr", "Sr", "Sr", "Sr", "Sr", "Sr", "Sr", "Sr", "Sr", "Sr", "Sr", "Sr", "Sr", "Sr", "Sr", "Sr", "Sr", "Sr", "Sr", "Sr", "Sr", "Sr", "Sr"], "positions_angstrom": [[-2.671, 9.039, 5.5], [-1.091, 13.482, 5.5], [0.465, 4.597, 5.5], [2.044, 9.039, 5.5], [-5.806, 13.482, 5.5], [5.18, 4.597, 5.5], [-4.921, 12.228, 5.5], [-3.342, 16.67, 5.5], [-1.785, 7.785, 5.5], [-0.206, 12.228, 5.5], [1.35, 3.343, 5.5], [2.93, 7.785, 5.5], [-5.137, 9.686, 5.827], [-3.558, 14.129, 5.827], [-2.002, 5.244, 5.827], [-0.422, 9.686, 5.827], [1.134, 0.801, 5.827], [2.713, 5.244, 5.827], [-3.917, 11.642, 6.68], [-2.338, 16.084, 6.68], [-0.781, 7.199, 6.68], [0.798, 11.642, 6.68], [2.354, 2.756, 6.68], [3.934, 7.199, 6.68], [-2.886, 10.182, 6.68], [-1.307, 14.624, 6.68], [0.25, 5.739, 6.68], [1.829, 10.182, 6.68], [-6.022, 14.624, 6.68], [4.964, 5.739, 6.68], [-1.593, 12.187, 7.423], [-6.308, 12.187, 7.423], [1.542, 7.745, 7.423], [-3.173, 7.745, 7.423], [4.678, 3.302, 7.423], [-0.037, 3.302, 7.423], [-1.809, 9.803, 8.109], [-6.524, 9.803, 8.109], [1.327, 5.36, 8.109], [-3.388, 5.36, 8.109], [-4.945, 14.245, 8.109], [-0.253, 0.918, 8.109], [-3.912, 12.783, 8.108], [-8.627, 12.783, 8.108], [-0.777, 8.341, 8.108], [-5.492, 8.341, 8.108], [2.359, 3.898, 8.108], [-2.356, 3.898, 8.108], [-4.181, 10.36, 8.812], [-2.601, 14.803, 8.812], [-1.045, 5.918, 8.812], [0.534, 10.36, 8.812], [2.09, 1.475, 8.812], [3.67, 5.918, 8.812], [-2.877, 12.386, 9.533], [-7.592, 12.387, 9.535], [0.259, 7.944, 9.535], [-4.457, 7.943, 9.533], [3.395, 3.502, 9.54], [-1.322, 3.502, 9.541], [-1.835, 10.911, 9.535], [-6.552, 10.91, 9.533], [1.3, 6.467, 9.54], [-3.414, 6.469, 9.539], [-4.972, 15.353, 9.533], [-0.279, 2.026, 9.535], [-0.507, 12.954, 10.242], [-5.221, 12.953, 10.242], [2.629, 8.51, 10.244], [-2.086, 8.51, 10.241], [5.763, 4.069, 10.241], [1.048, 4.069, 10.244], [-5.504, 10.549, 10.979], [-3.924, 14.993, 10.978], [-2.368, 6.103, 10.995], [-0.788, 10.545, 10.984], [0.774, 1.668, 10.983], [2.356, 6.106, 10.994], [-4.445, 9.05, 10.978], [-2.868, 13.493, 10.979], [-1.309, 4.616, 10.994], [0.274, 9.054, 10.983], [-7.585, 13.496, 10.985], [3.401, 4.61, 10.995], [-3.156, 11.086, 11.753], [-1.574, 15.526, 11.754], [-0.002, 6.658, 11.734], [1.564, 11.093, 11.752], [3.126, 2.201, 11.753], [4.717, 6.654, 11.734], [-1.79, 13.095, 12.319], [-6.501, 13.093, 12.326], [1.362, 8.682, 12.345], [-3.366, 8.669, 12.32], [4.492, 4.218, 12.358], [-0.211, 4.242, 12.363], [-0.804, 11.7, 12.326], [-5.517, 11.698, 12.321], [2.369, 7.265, 12.363], [-2.373, 7.262, 12.359], [-3.923, 16.138, 12.32], [0.785, 2.818, 12.345], [-5.708, 9.289, 13.037], [-4.122, 13.724, 13.037], [-2.599, 4.844, 13.047], [-1.013, 9.279, 13.027], [0.554, 0.381, 13.028], [2.137, 4.814, 13.047], [5.902, 10.396, 15.358], [3.911, 6.529, 15.359], [2.992, 12.847, 15.284], [1.23, 9.492, 15.454], [0.097, 16.499, 15.21], [-1.687, 12.335, 15.209], [-1.625, 20.202, 15.456], [-4.159, 16.291, 15.283], [3.542, 8.794, 18.785], [7.899, 9.299, 18.788], [0.93, 11.986, 18.882], [5.396, 12.607, 18.877], [-1.482, 15.196, 18.826], [2.841, 15.752, 18.827], [-3.591, 18.653, 18.88], [0.622, 19.098, 18.884], [5.31, 10.003, 22.361], [3.339, 6.116, 22.361], [2.959, 13.335, 22.361], [0.987, 9.448, 22.361], [0.607, 16.667, 22.361], [-1.364, 12.78, 22.361], [-1.745, 19.999, 22.361], [-3.716, 16.112, 22.361], [7.408, 11.484, 25.863], [5.437, 7.597, 25.863], [5.057, 14.816, 25.863], [3.085, 10.929, 25.863], [2.705, 18.148, 25.863], [0.734, 14.261, 25.863], [0.353, 21.48, 25.863], [-1.618, 17.592, 25.863]]}, "work_of_adhesion_is_capped": "The calculated work to part is larger than the metal's own work of cohesion, so the work of adhesion is the latter. The work to part is the interface's, and a margin of under about 0.1 J/m² doesn't settle which would break first.", "notes_on_the_results": {"warnings": ["The first layer's atoms have moved sideways against one another by 0.5 Å in rms, so that layer has turned or rearranged under the rest of the film, and the results are for that structure. In PET-MAD this placing takes 1.02 J/m² to part, against a median of 1.01 for all 16."]}, "run_times": ["search of a film's placings with PET-MAD (140 atoms): 142 s on 16 vCPUs (AMD EPYC).", "r²SCAN+rVV10 relaxation of a slab, 5 runs (32 to 140 atoms): 42 to 291 s each on 16 vCPUs (AMD EPYC, Intel Xeon)."]}